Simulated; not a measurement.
{"formula": "Sr2Cu2CoO2Se2", "space_group": "I4/mmm", "property": "surface energy and band edges", "of": {"face": "(1 0 1)", "terminations": ["half a plane of Sr, with O at 0.35 Å beneath it as cut", "half a plane of Sr, with Cu at 0.64 Å beneath it as cut"]}, "method": {"name": "r²SCAN on a slab", "program": "dft", "known_error": "Magnets with a gap are untested, and on ten faces of other crystals ionisation energies were on average 0.8 eV too low in r²SCAN and 0.4 eV off in HSE06, and up to 1.7 and 1.1 too low."}, "notes": ["The slab was started in the crystal's magnetic order, and no other was tried at the face.", "The band edges are the crystal's own, and leave out the face's states in the gap, which either side may hold.", "The moments are sizes, for each element's outermost atoms, however deep those lie. Each is within a sphere whose radius is about 0.4 of its atom's shortest bond, so a change in that bond at the face changes the value by that alone.", "The cut leaves half of one plane on each side, and a face that ends in a whole plane can have very different values.", "The cut breaks 10.5 Sr–Se (3.21 Å), 7.9 Sr–O (2.59 Å), 5.3 Cu–Se (2.51 Å) and 2.6 Co–O (2.02 Å) bonds per nm², besides 5.3 Cu–Cu (2.85 Å) contacts, for the two new faces together.", "The slab's two sides differ, so its energy and stress are their means, and any pair of numbers is in the order of the terminations.", "The slab's atoms weren't shaken in DFT, so any distortion that orders the orbitals at the face may have been missed. In our tests with a U on six faces whose ions have a choice of orbitals, shaking lowered two surface energies, by 12 and 23%.", "The slab is bare and stoichiometric. A learned potential (PET-OMat) chose its cut and starting positions, from which r²SCAN relaxed it, with its middle held. A reconstruction may have been missed.", "The remaining notes are on the crystal's structure and ground state.", "r²SCAN can choose the wrong magnetic order, or give one to a crystal that really has none."], "caution": "Some of these results are doubtful; see the notes after them.", "values": {"mean_surface_energy_J_per_m2": 0.86, "ionisation_energy_eV": [2.57, 3.34], "electron_affinity_eV": [1.28, 2.05], "filled_surface_states_above_valence_top_eV": 0.35, "empty_surface_states_below_conduction_bottom_eV": 0.15, "mean_tensile_surface_stress_averaged_over_directions_N_per_m": 0.5, "outer_atoms_move_out_from_slab_middle_A": [{"Sr": -0.21}, {"Sr": -0.34}], "moment_within_spheres_of_topmost_atoms_μB": [{"Co": 2.4}, {"Co": 2.29}], "their_moment_within_spheres_in_the_crystal_μB": [{"Co": 2.37}, {"Co": 2.37}]}, "structure": {"cell": {"a": 4.031, "c": 18.382}, "sites": [["Sr", "4e", 0, 0, 0.4119], ["Cu", "4d", 0, 0.5, 0.25], ["Co", "2a", 0, 0, 0], ["O", "4c", 0, 0.5, 0], ["Se", "4e", 0, 0, 0.1689]], "relaxed_in": "r²SCAN", "starting_structure": "a measured one from the Crystallography Open Database", "slab": {"atoms": 90, "thickness_A": 19.7, "surface_cell": {"a": 8.06, "b": 9.62, "gamma": 102.1}}}, "ground_state": {"method": "r²SCAN", "program": "dft", "energy_above_hull_meV_per_atom": 36, "magnetic_order": "antiferromagnetic"}, "notes_on_the_results": {"notes": ["The lowest of the face's empty states lies only 1.44 eV under the lower of the two vacuum levels. If it's on that side, it may reach well outside the face.", "A calculation of the band edges in HSE06 failed.", "Another cut of this face gives 0.84 J/m², as the mean of its two sides.", "The remaining notes are on the crystal's structure and ground state.", "Without a U, the gap in r²SCAN of a compound with moments on an open d shell can be several times too narrow."]}, "run_times": {"this_property": ["The learned potential PET-OMat, first guess at the structure, which DFT may not use (18 atoms): 9 s on 4 vCPUs (Intel Xeon).", "The learned potential PET-OMat, screening and relaxations of candidate slabs, 5 runs: from 45 s (at most 96 atoms, 1 face) to 2.0 min (at most 96 atoms, 9 faces) on 16 vCPUs, summing to 6.8 min.", "r²SCAN single point, 17 runs (spin-polarised): from 35 s (36 atoms, 9 k-points, cell with vacuum) to 27 min (108 atoms, 12 k-points, cell with vacuum) on 16 vCPUs (AMD EPYC), summing to 2.4 h.", "r²SCAN single point, 3 runs (18 atoms, spin-polarised): from 74 s (48 k-points) to 2.4 min (63 k-points) on 4 vCPUs (AMD EPYC), summing to 5.4 min.", "r²SCAN relaxation in a fixed cell, 8 runs (spin-polarised, cell with vacuum): from 72 s (54 atoms, 9 k-points, 4 steps) to 28 min (108 atoms, 6 k-points, 7 steps) on 16 vCPUs (AMD EPYC), summing to 77 min.", "r²SCAN single point with band energies, 4 runs (spin-polarised, cell with vacuum): from 4.3 min (54 atoms, 16 k-points, bands at 28 k-points) to 36 min (108 atoms, 12 k-points, bands at 17 k-points) on 16 vCPUs (AMD EPYC), summing to 88 min.", "r²SCAN single point with band energies (18 atoms, 36 k-points, bands at 1 k-point, spin-polarised): 29 s on 4 vCPUs (AMD EPYC).", "HSE06 single point with band energies (18 atoms, 36 k-points, bands at 2 k-points, spin-polarised): 1.9 min on 16 vCPUs (AMD EPYC).", "HSE06 single point, with its SCF unconverged, 5 runs (4 k-points, spin-polarised, cell with vacuum): from 12 min (54 atoms) to 70 min (72 atoms) on 32 vCPUs, summing to 2.5 h.", "HSE06 single point, with its SCF unconverged (36 atoms, 9 k-points, spin-polarised, cell with vacuum): 7.5 min on 16 vCPUs (AMD EPYC).", "HSE06 single point (36 atoms, 9 k-points, spin-polarised, cell with vacuum): 3.2 h on 16 vCPUs (AMD EPYC).", "HSE06 single point, unfinished (54 atoms, 4 k-points, spin-polarised, cell with vacuum): 5.0 h on 32 vCPUs (AMD EPYC).", "Together these used 379 vCPU-hours.", "These runs were for 4 cuts of its faces together."]}}